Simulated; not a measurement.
{"formula": "Ca2Mn2C2N", "space_group": "C2/m", "property": "Bader charges", "method": {"name": "r²SCAN, with Bader's analysis of the density", "program": "our DFT code", "known_error": "In our tests on over 100 crystals, our DFT code's and VASP's mean charges of an element differed by 0.01 e in the median, and by about 0.3 e at most, in perchlorates, where our DFT code's match a calculation with all the electrons."}, "notes": ["A Bader charge is not an oxidation state: in a salt it's usually smaller, and in an alloy it also counts how the atoms share the space.", "Our own script averages the atoms' charges, and gives any maximum of the density on a bond between two like atoms of a non-metal or metalloid to those atoms.", "Electrons between the atoms, as in an electride, count as an atom's unless the density has a maximum there.", "The remaining notes are on the crystal's structure and ground state.", "r²SCAN can give a metal moments that are too large, or that the real one lacks, and can choose the wrong order."], "structure": {"cell": {"a": 10.396, "b": 3.359, "c": 6.237, "beta": 123.46}, "sites": [["Ca", "4i", 0.4338, 0, 0.6759], ["Mn", "4i", 0.1988, 0, 0.0822], ["C", "4i", 0.2024, 0, 0.7629], ["N", "2a", 0, 0, 0]], "relaxed_in": "r²SCAN", "starting_structure": "a calculated one from the Alexandria database"}, "values": {"mean_charges_e": {"Ca": 1.41, "Mn": 0.95, "C": -1.55, "N": -1.62}, "mean_basin_volumes_Å3": {"Ca": 12.6, "Mn": 10.0, "C": 16.3, "N": 13.0}}, "ground_state": {"method": "r²SCAN", "program": "our DFT code", "energy_above_hull_meV_per_atom": 63, "magnetic_order": "antiferromagnetic"}, "run_times": {"this_property": ["Our DFT code, r²SCAN single point with Bader charges (14 atoms, 540 k-points, spin-polarised): 55 s on 16 vCPUs (AMD EPYC)."]}}